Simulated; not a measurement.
{"formula": "Sb2Te3", "space_group": "R-3m", "property": "an insulator's quasiparticle gap, as photoemission measures it", "method": {"name": "a repeat of G₀W₀, starting from the crystal as relaxed in r²SCAN+rVV10", "program": "VASP 6.6.1", "settings": {"start": "r²SCAN"}, "as_run": ["G₀W₀ was repeated only on a coarser k-mesh and with the smaller bases, with no estimate of the repeat's own error. The corrections for finer meshes and for the largest basis are our DFT code's in both results, and are unchecked."], "by_quantity": ["band gap, least direct gap: G₀W₀ from r²SCAN"], "the_first_calculation_in_general": "One step of many-body perturbation theory corrects a starting functional's band edges for screened exchange and correlation. Excitons, phonons and spin–orbit coupling, which usually lower absorption edges, are left out. Started from r²SCAN it averaged 0.1 eV above 24 simple solids' measured gaps, and started from HSE06 0.3, scattering by 0.2. From r²SCAN, shallow filled d levels left gaps too narrow, by 1.4 eV in CuCl and 0.5 in ZnO, probably partly because our basis is incomplete. Our DFT code calculates the quasiparticle levels. Our own scripts extrapolate them in plane waves and k-points, interpolate the corrections onto the crystal's denser bands, and for heavy atoms may estimate spin–orbit coupling from its effect in r²SCAN."}, "notes": ["VASP repeated G₀W₀ from r²SCAN on the ground state's structure, with its own PAW files, on 4 k-points. VASP also repeated the runs that extrapolate the basis, up to a cutoff of 165 eV in the screening, on a coarse mesh. The corrections for finer meshes and higher cutoffs are our DFT code's."], "caution": "Some of these results are doubtful; see the notes after them.", "values": {"band_gap_by_G₀W₀_from_r²SCAN_in_eV": 0.45, "least_direct_gap_by_G₀W₀_from_r²SCAN_in_eV": 0.45, "excess_of_the_least_direct_gap_over_the_band_gap_by_G₀W₀_from_r²SCAN_in_eV": 0}, "structure": {"cell": {"a": 4.284, "c": 31}, "sites": [["Sb", "6c", 0, 0, 0.3971], ["Te", "3a", 0, 0, 0], ["Te", "6c", 0, 0, 0.2148]], "relaxed_in": "r²SCAN+rVV10", "starting_structure": "a measured one from the Crystallography Open Database"}, "notes_on_the_results": {"notes": ["Band gap by G₀W₀: 0.45 eV with VASP's runs in place of those of our DFT code, against 0.45 from our DFT code alone.", "G₀W₀ was repeated only on a coarser k-mesh and with the smaller bases, with no estimate of the repeat's own error. The corrections for finer meshes and for the largest basis are our DFT code's in both results, and are unchecked."]}, "run_times": {"this_calculation": ["VASP, G₀W₀@r²SCAN quasiparticle energies with their ground state, 3 runs (5 atoms, 4 k-points): from 62 s (432 bands, 100 eV screening cutoff) to 3.0 min (848 bands, 165 eV screening cutoff) on 16 vCPUs, summing to 6.2 min."]}}